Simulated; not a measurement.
{"formula": "Nb5WMn4", "space_group": "P4/mmm", "property": "electric field gradients and quadrupole couplings", "method": {"name": "r²SCAN", "program": "dft", "known_error": "In our tests on 74 crystals, 83 quadrupole couplings of various elements lay typically 10% from the measured ones, and within 25% four times in five, though small ones can be far off."}, "notes": ["Spin–orbit coupling is left out, which can move the gradients at and beside W. In our tests it moved some heavy elements' by next to nothing, and Bi's in Bi₂Se₃ by over half."], "caution": "Some of these results are doubtful; see the notes after them.", "values": {"sites": null}, "structure": {"cell": {"a": 3.089, "c": 15.509}, "sites": [["Nb", "1a", 0, 0, 0], ["Nb", "2g", 0, 0, 0.1958], ["Nb", "2g", 0, 0, 0.3923], ["W", "1d", 0.5, 0.5, 0.5], ["Mn", "2h", 0.5, 0.5, 0.0978], ["Mn", "2h", 0.5, 0.5, 0.2932]], "relaxed_in": "r²SCAN", "starting_structure": "a calculated one from the Alexandria database"}, "ground_state": {"method": "r²SCAN", "program": "dft", "energy_above_hull_meV_per_atom": 81, "magnetic_order": "none"}, "notes_on_the_results": {"notes": ["The gradients are for atoms at rest. Vzz is the tensor's principal value of largest size, in 10²¹ V/m², and η its asymmetry. C_Q is the size of eQVzz/h, for ⁹³Nb, which has spin 9/2 and Q = −320 mb (Stone, IAEA, INDC(NDS)-0833, 2021). A site's number counts its element's sites in the structure's order. None is given as a value, since a gradient at Nb didn't settle.", "The gradient at Nb1 didn't settle, since its Vzz of about +0.07 changes by 0.10 on a coarser mesh of k-points.", "The gradient at Nb2 didn't settle, since its Vzz of about −0.05 changes by 0.10 on a coarser mesh of k-points.", "At Nb3, Vzz = +0.83 along c and η = 0, so ⁹³Nb has C_Q = 6.41 MHz and its highest NQR line at 1.07 MHz. A coarser mesh of k-points changes it by 17%.", "By Löwdin's projections, Nb3's d orbitals hold 4.37 electrons, and dxy + dx²−y² − (dxz + dyz)/2 − dz² is +0.01, with z along the axis of Vzz. These counts move charge from anions to cations, so they compare only between sites with like neighbours, and to about 0.03 electron. A positive imbalance makes Vzz more positive, but uneven p orbitals, which aren't counted, often outweigh it.", "Vzz at other sites: W +11.8, Mn1 −0.92, Mn2 −0.85.", "At another element's site that isn't called unsure, a coarser mesh of k-points may change the gradient by up to a quarter, or by 0.04 × 10²¹ V/m² where it is small."]}, "run_times": {"this_property": ["r²SCAN single point with electric field gradients, 2 runs (10 atoms): 8 s (1,350 k-points) and 16 s (2,704 k-points) on 16 vCPUs (AMD EPYC).", "r²SCAN single point (10 atoms, 576 k-points): 31 s on 4 vCPUs (AMD EPYC).", "Together these used 8.5 vCPU-minutes."]}}